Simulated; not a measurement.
{"formula": "FeUBr6", "space_group": "C2/m", "property": "magnetic ground state among collinear orders", "method": {"name": "r²SCAN+U+rVV10 (U = 2.5 eV on Fe)", "program": "dft", "known_error": "On oxides and halides with a U in our tests, it told rightly whether a magnet has a net moment or is an antiferromagnet in 158 of 184, missed measured ordered moments by 0.3 μB on average, and gave an order to 10 of 11 that really have none."}, "notes": ["The moments are spins alone, and a site's is that within a sphere whose radius is about 0.4 of its atom's shortest bond.", "A label such as Br1 counts that element's sites, in the structure's order.", "The values with spin–orbit coupling rest on a further run, with no atom moved and the spins started along c. All the others leave it out. A small change in an actinide's spin doesn't show that the coupling matters little.", "A partly filled 5f shell has several states in r²SCAN, and a calculation can end in one that is up to 0.1 eV per atom above the lowest, with another gap and another ranking of the magnetic orders.", "The moments on uranium are the spins alone, without the orbital moment, which opposes the spin and is usually as large or larger. The real moments on uranium, and their order, may be quite different, or they may vanish.", "r²SCAN puts the filled 5f levels of uranium too high and the empty ones too low, so the real gap may be much wider than r²SCAN's, as it was by 1.5 to 2 eV in our tests of three dioxides.", "With spin–orbit coupling a gap in r²SCAN+U+rVV10 is usually too narrow, so it needn't be nearer the real one than the gap without."], "caution": "Some of these results are doubtful; see the notes after them.", "values": {"magnetic_order": "antiferromagnetic", "kind_of_order_is_decided_in_this_method": false, "net_moment_μB_per_formula_unit": 0.0, "site_moments_μB": {"Fe": [3.65, -3.65], "U": [1.95, -1.95], "Br1": [0.04, -0.04], "Br2": [0.05, -0.05]}, "with_spin_orbit": {"sizes_of_spin_moments_μB": {"Fe": 3.64, "U": 1.82}}, "without_it_on_the_same_k_points": {"sizes_of_spin_moments_μB": {"Fe": 3.65, "U": 1.95}}, "list_of_orders": [{"order": "the ground state's order (spins opposed in all of the Fe–U pairs at 3.86 Å, all at 5.41 Å and all of the Fe–Fe pairs at 6.75 Å)", "energy_meV_per_magnetic_atom": -10.2}, {"order": "Fe opposed to U (spins opposed in all of the Fe–U pairs at 3.86 Å, all at 5.41 Å and none of the Fe–Fe pairs at 6.75 Å)", "energy_meV_per_magnetic_atom": -9.8}, {"order": "spins opposed in all of the Fe–U pairs at 3.86 Å, none at 5.41 Å and half of the Fe–Fe pairs at 6.75 Å", "energy_meV_per_magnetic_atom": -6.9}, {"order": "parallel spins", "energy_meV_per_magnetic_atom": 0}]}, "structure": {"cell": {"a": 6.645, "b": 11.754, "c": 6.644, "beta": 108.94}, "sites": [["Fe", "2a", 0, 0, 0], ["U", "2d", 0, 0.5, 0.5], ["Br", "4i", 0.243, 0, 0.7593], ["Br", "8j", 0.2379, 0.1622, 0.2404]], "relaxed_in": "r²SCAN+U+rVV10 (U = 2.5 eV on Fe)", "starting_structure": "a calculated one from the Alexandria database"}, "ground_state": {"method": "r²SCAN+U+rVV10", "program": "dft", "energy_above_hull_meV_per_atom": 51}, "notes_on_the_results": {"notes": ["By their coarse meshes of k-points, the list's energies can be several meV off.", "The magnetic order is undecided, since the lowest states are too close to rank with confidence. One of them has a net moment of 2.0 μB per formula unit, and the values are for another. Spins are opposed in all of the Fe–U pairs at 3.86 Å and in all at 5.41 Å. The spins form alternating (100) layers, 3.1 Å apart. The pairs that Br bridges at over 140° are Fe–Br–U at 5.41 Å (180°), all opposed.", "This is the lowest state found from 15 collinear starts. The list's distances and energies, per Fe or U atom, are from rougher runs with fewer k-points, on the structure relaxed from parallel spins. With the two compared states relaxed and with the full k-points, this state lies 10.2 meV per Fe or U atom below parallel spins. The list leaves out further states, from −6.0 up.", "The electrons with a U may settle in several states, and this is the lowest that a search found in this cell."]}}